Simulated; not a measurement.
{"formula": "LiAgThTe3", "space_group": "Cmcm", "property": "Bader charges", "method": {"name": "r²SCAN+rVV10, with Bader's analysis of the density", "program": "our DFT code", "known_error": "In our tests on over 100 crystals, our DFT code's and VASP's mean charges of an element differed by 0.01 e in the median, and by about 0.3 e at most, in perchlorates, where our DFT code's match a calculation with all the electrons."}, "notes": ["Sites are numbered by element in the order of the structure's list, and are given only where an element's atoms differ by 0.05 e or more.", "A Bader charge is not an oxidation state: in a salt it's usually smaller, and in an alloy it also counts how the atoms share the space.", "Our own script averages the atoms' charges, and gives any maximum of the density on a bond between two like atoms of a non-metal or metalloid to those atoms.", "The values leave out spin–orbit coupling.", "The remaining notes are on the crystal's structure and ground state.", "r²SCAN+rVV10 puts Cu's and Ag's filled d levels too high, so such a compound's gap is typically 0.6 to 1.1 eV too narrow, and can close."], "caution": "The crystal's structure or ground state is in some doubt; see the notes after the results.", "values": {"mean_charges_e": {"Li": 0.92, "Ag": -0.1, "Th": 2.01, "Te": -0.94}, "charges_of_unlike_sites_e": {"Te1": -0.84, "Te2": -1.0}, "mean_basin_volumes_Å3": {"Li": 5.0, "Ag": 22.1, "Th": 23.4, "Te": 43.3}}, "structure": {"cell": {"a": 4.356, "b": 14.465, "c": 11.462}, "sites": [["Li", "4c", 0, 0.2047, 0.25], ["Ag", "4c", 0, 0.5209, 0.25], ["Th", "4a", 0, 0, 0], ["Te", "4c", 0, 0.9004, 0.25], ["Te", "8f", 0, 0.3536, 0.5673]], "relaxed_in": "r²SCAN+rVV10", "starting_structure": "a calculated one from the Open Quantum Materials Database"}, "ground_state": {"method": "r²SCAN+rVV10", "program": "our DFT code", "energy_above_hull_meV_per_atom": 45, "magnetic_order": "none"}, "notes_on_the_results": {"notes": ["The remaining notes are on the crystal's structure and ground state.", "The crystal's relaxation moved far from the starting structure.", "The crystal's strongest bonds, judged by their lengths, formed layers before its relaxation, and now form a three-dimensional network."]}, "run_times": {"this_property": ["Our DFT code, r²SCAN+rVV10 single point with Bader charges (12 atoms, 120 k-points): 32 s on 4 vCPUs (Intel Xeon)."]}}